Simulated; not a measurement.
{"formula": "YNi2Pt3", "space_group": "P6/mmm", "property": "Bader charges", "method": {"name": "r²SCAN, with Bader's analysis of the density", "program": "our DFT code", "known_error": "In our tests on over 100 crystals, our DFT code's and VASP's mean charges of an element differed by 0.01 e in the median, and by about 0.3 e at most, in perchlorates, where our DFT code's match a calculation with all the electrons."}, "notes": ["A Bader charge is not an oxidation state: in a salt it's usually smaller, and in an alloy it also counts how the atoms share the space.", "Our own script averages the atoms' charges, and gives any maximum of the density on a bond between two like atoms of a non-metal or metalloid to those atoms.", "Electrons between the atoms, as in an electride, count as an atom's unless the density has a maximum there.", "The values leave out spin–orbit coupling."], "caution": "The crystal's structure or ground state is in some doubt; see the notes after the results.", "structure": {"cell": {"a": 5.272, "c": 4.037}, "sites": [["Y", "1a", 0, 0, 0], ["Ni", "2c", "1/3", "2/3", 0], ["Pt", "3g", 0.5, 0, 0.5]], "relaxed_in": "r²SCAN", "starting_structure": "a calculated one from the Open Quantum Materials Database"}, "values": {"mean_charges_e": {"Y": 1.91, "Ni": 0.07, "Pt": -0.69}, "mean_basin_volumes_Å3": {"Y": 15.0, "Ni": 11.9, "Pt": 19.5}}, "ground_state": {"method": "r²SCAN", "program": "our DFT code", "energy_above_hull_meV_per_atom": 65, "magnetic_order": "none", "kind_of_order_is_decided_in_this_method": false}, "notes_on_the_results": {"notes": ["The remaining notes are on the crystal's structure and ground state.", "The magnetic order is undecided, since the lowest states are too close to rank with confidence."]}, "run_times": {"this_property": ["Our DFT code, r²SCAN single point with Bader charges (6 atoms, 1,200 k-points): 17 s on 4 vCPUs (AMD EPYC)."]}}